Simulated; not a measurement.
{"formula": "Nb2Ni2Zn", "space_group": "P4/mbm", "property": "plasma frequency and Fermi velocity", "method": {"name": "r²SCAN", "program": "The DFT code and BoltzTraP2 26.3.1", "known_error": "In our tests on 28 metals, its plasma frequencies missed the measured ones by 13% in the median and were mostly too high, most of all in the magnets Fe and FeSn, at 1.7 and 2.6 times the measured."}, "notes": ["BoltzTraP2 interpolated the bands from 360 irreducible k-points. The sums over the Fermi surface are at 300 K, without spin–orbit coupling. The plasma frequency is Drude's, unscreened. All electrons are taken to have one mean free path λ, which isn't calculated. Correlations that make electrons heavier are left out."], "values": {"plasma_frequency_eV": 3.38, "rms_fermi_velocity_1e5_m_per_s": 2.81, "resistivity_times_mean_free_path_1e-16_ohm_m2": 12.6, "lowest_plasma_frequency_eV": 3.25, "highest_plasma_frequency_eV": 3.62, "resistivity_times_mean_free_path_along_best_axis_1e-16_ohm_m2": 11.3, "resistivity_times_mean_free_path_along_worst_axis_1e-16_ohm_m2": 13.4}, "structure": {"cell": {"a": 6.732, "c": 3.17}, "sites": [["Nb", "4g", 0.1765, 0.6765, 0], ["Ni", "4h", 0.3747, 0.8747, 0.5], ["Zn", "2b", 0, 0, 0.5]], "relaxed_in": "r²SCAN", "starting_structure": "a calculated one from the Alexandria database"}, "ground_state": {"method": "r²SCAN", "program": "dft", "energy_above_hull_meV_per_atom": 75, "magnetic_order": "none"}, "notes_on_the_results": {"notes": ["The plasma frequency is 3.25 eV in the ab plane and 3.62 along c, with a root mean square of 3.38. On their own k-mesh, these sums have 0.80 states per eV and atom at the Fermi level.", "The resistivity times λ is 13.4 × 10⁻¹⁶ Ω m² in the ab plane and 11.3 along c, with a harmonic mean of 12.6."]}, "run_times": {"this_property": ["r²SCAN single point with band energies (10 atoms, 300 k-points, bands at 66 k-points): 11 s on 4 vCPUs (AMD EPYC).", "r²SCAN single point with band energies, 4 runs (10 atoms, 300 k-points): from 11 s (bands at 150 k-points) to 16 s (bands at 320 k-points) on 16 vCPUs (AMD EPYC), summing to 51 s.", "BoltzTraP2, band interpolation and Boltzmann transport, 3 runs (10 atoms, 8 bands): from 3 s (66 irreducible k-points) to 4 s (360 irreducible k-points) on 4 vCPUs (AMD EPYC), summing to 10 s.", "Together these used 15 vCPU-minutes."]}}